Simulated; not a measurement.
{"property": "adsorption energy", "adsorbate": "SiH2(NHtBu)2", "adsorbate_name": "bis(tert-butylamino)silane", "adsorbate_formula": "C8H22N2Si", "surface": "W(110), with half a layer of O in threefold hollows (2×1)", "series": ["Adsorption of the disubstituted silanes, SiH2X2, on W(110), with half a layer of O in threefold hollows (2×1), changing the group X", "Adsorption of SiH2(NHtBu)2 on metals with adsorbed O, changing the metal, with its usual cover of O"], "definition": "The energy of the slab with one adsorbate, less those of the relaxed clean slab and the free adsorbate, so that a negative one means binding. It has no zero-point, thermal or spin–orbit term.", "method": "Plane-wave PAW DFT, with a dipole correction and Gaussian smearing of 0.2 eV, extrapolated to none. r²SCAN+rVV10 relaxed the slabs at a cutoff of 570 eV with a shifted 2×2 mesh, and their energies are single points with a shifted 3×3 mesh. rev-vdW-DF2 and vdW-DF2 each relaxed the lowest structure and its references again, with no search of its own (so a looser form may be lower in it) and with the slab scaled to its own lattice, at 510 eV (570 for vdW-DF2). The free adsorbate is in a box, at Γ with 0.01 eV of smearing, relaxed from a conformer that the learned potential OrbMol chose. The DFT code's cutoffs are the middle of a smooth edge, and its single points have its search for lower electronic states. The slab's runs have no spin.", "slab": "The slab was cut from the bulk crystal, with 4 atomic layers. The lowest 2 are held at the bulk's places. Its pattern was then repeated in a wider cell. Its cell has 96 W and 12 O, and one adsorbate on one side, which is 0.59 per nm².", "search": "The learned potential PET-MAD with D3 and another learned potential proposed poses from 240 starts and 48 further moves. DFT took a few steps in 13 trials, and went on to relax 7. The search was for the whole molecule, and didn't look for its reactions, whose products may lie much lower. Starts were put in contact, so a barrier may lie between the gas and a structure here.", "known_errors": "This sort of face wasn't checked against measurements. On others r²SCAN+rVV10 mostly bound small adsorbates too strongly, with mean errors of 23% for atoms, radicals and CO on bare metals, 31% for other molecules there and 41% on bare conducting compounds. Against the RPA on its own structures, on Cu, Ru, Mo and TiN, r²SCAN+rVV10 bound molecules more strongly by 0.42 eV on average (44%, in 38 cases), and atoms and radicals by 0.45 eV (12%, in 17). rev-vdW-DF2 did so by 21% and 13%. In 70 random cases, two searches that were at least as thorough as this one differed by over 0.05 eV in five (by up to 1.2 eV, or about 50%), and in a sixth only one of them found a minimum with the molecule whole. So a lower structure is missed in a few per cent or more. In 25 cases, 1.3 to 2 times the area moved the energy by 0.02 eV on average (1%), and 0.19 at most. On ten metallic faces two more held layers moved CO's and O's energies by 0.06 eV on average (2%), and by 0.13 at most.", "adsorption_energy_eV": {"r²SCAN+rVV10": -1.47, "rev-vdW-DF2": -1.25, "vdW-DF2": -0.95}, "agreement": "The 3 functionals agree on the sign. They span 0.52 eV, or 35% of r²SCAN+rVV10's value.", "lower_product_from_another_start": {"about": "So in r²SCAN+rVV10 the whole adsorbate is at best metastable. The barrier to this wasn't calculated and may be high, and other products may lie lower.", "binding": "It is split into C8H21N2Si (bonded to the surface's O) and H (bonded to the surface's W). Within the adsorbate 1 Si–H bond opened.", "energy_from_the_same_zero_eV": {"r²SCAN+rVV10": -2.24, "rev-vdW-DF2": -1.93, "vdW-DF2": -1.46}}, "log10_of_the_desorption_rate_per_s": {"about": "Only an estimate, which takes the binding energy for the barrier. Its prefactor of 1e16 per second is assumed, and could be off by two or three powers of ten. Each 0.1 eV of error in the energy is about another, and r²SCAN+rVV10 mostly binds too strongly, so the true rate is probably higher, and may lie outside the range. A reaction may come first.", "150 °C": {"r²SCAN+rVV10": -2, "range_over_the_functionals": [-2, 5]}, "300 °C": {"r²SCAN+rVV10": 3, "range_over_the_functionals": [3, 8]}}, "in_r²SCAN+rVV10": {"geometry": {"about": "A bond here is a distance within 0.4 Å of the sum of two covalent radii, or 0.3 Å with H.", "binding": "1 of its H is bonded to 1 W of the surface. It donates 1 hydrogen bond.", "bonds_to_the_surface": {"adsorbate H (which had bonds to 1 Si) to surface W (which had 1 O among its neighbours)": {"ang": [1.91], "bond_index_ICOBI": [0.19]}}, "hydrogen_bonds_ang": [{"adsorbate N–H···O": 2.03}], "height_of_its_lowest_N_over_the_outermost_O_ang": 1.93, "its_most_changed_bonds_free_and_adsorbed_ang": {"Si–H": [[1.484, 1.598], [1.489, 1.471]], "C–N": [[1.469, 1.495], [1.468, 1.486]], "Si–N": [[1.712, 1.69], [1.72, 1.711]]}, "largest_move_in_the_slab_but_for_H_ang": {"O": 0.08}, "shortest_distance_to_its_periodic_images_ang": 4.76}, "parts_of_the_energy_eV": {"straining_the_slab": 0.1, "straining_the_adsorbate": 0.52, "between_its_periodic_images_without_the_slab": -0.01, "joining_the_two_in_those_shapes": -2.08}, "rVV10's_term_within_the_whole_eV": -0.86, "bader_charges_e": {"net_on_the_adsorbate's_atoms": 0.17, "at_its_closest_bonds_before_and_after": {"adsorbate H (which had bonds to 1 Si)": [-0.72, -0.68], "surface W (which had 1 O among its neighbours)": [0.39, 0.47]}}, "dipole_of_the_free_adsorbate_debye": 1.26, "work_function_clean_and_covered_eV": [5.13, 4.18], "d_band_centre_of_the_clean_site_from_the_fermi_level_eV": {"W": -0.18}, "other_relaxed_structures": [{"binding": "1 of its H is bonded to 1 W of the surface. It donates 1 hydrogen bond.", "closest_bonds": ["adsorbate H (which had bonds to 1 Si) to surface W (which had 1 O among its neighbours), 1.92 Å"], "energy_from_the_same_zero_eV": -1.42}, {"binding": "1 of its H is bonded to 1 W of the surface.", "closest_bonds": ["adsorbate H (which had bonds to 1 Si) to surface W (which had 1 O among its neighbours), 1.94 Å"], "energy_from_the_same_zero_eV": -1.41}], "structure": {"about": "In Å, from the slab's nearest atom, with z along the outward normal.", "cell_ang": [[13.78, 0.0, 0.0], [-3.989, 12.308, 0.0], [0.0, 0.0, 32.0]], "adsorbate": ["Si -0.87 -0.05 3.12", "H -0.95 -0.48 1.58", "H -1.77 -1.06 3.68", "C 0.54 -1.48 5.81", "C 1.24 -1.41 4.45", "C 1.03 -2.72 3.69", "C 2.74 -1.17 4.65", "N 0.71 -0.25 3.69", "H 0.94 -2.31 6.40", "H 0.70 -0.55 6.36", "H -0.53 -1.64 5.69", "H 1.56 -2.70 2.74", "H 1.41 -3.57 4.26", "H -0.03 -2.90 3.49", "H 3.18 -1.98 5.23", "H 2.91 -0.24 5.18", "H 3.24 -1.13 3.68", "H 1.43 0.27 3.21", "C -3.73 1.05 4.26", "C -2.55 2.00 4.11", "C -1.82 2.15 5.45", "C -3.06 3.36 3.65", "N -1.60 1.50 3.07", "H -4.22 0.88 3.29", "H -3.44 0.08 4.66", "H -4.47 1.48 4.94", "H -1.45 1.18 5.79", "H -0.97 2.82 5.36", "H -2.49 2.54 6.22", "H -3.64 3.26 2.73", "H -2.23 4.05 3.45", "H -3.71 3.81 4.41", "H -0.99 2.25 2.77"], "nearest_atoms_of_the_slab": ["W 0.00 0.00 0.00", "O -0.75 3.44 1.14", "W -2.41 -1.05 -0.02", "O 1.07 1.38 1.19", "O 2.85 -0.70 1.16", "O -2.22 -2.78 1.14", "O -4.04 -0.71 1.14", "O -2.59 5.45 1.13", "O -5.86 1.34 1.15", "W 1.81 -2.01 -0.05", "W -3.62 4.15 -0.05", "W -1.83 2.10 -0.05", "O -0.41 -4.82 1.14", "W -0.58 -3.11 -0.02", "W -4.21 1.01 -0.01", "O 4.65 -2.75 1.15", "W 0.88 3.06 -0.02", "W 2.68 1.01 0.00", "W -6.02 3.06 0.00", "W 1.24 -5.14 -0.01", "W 3.63 -4.05 -0.05", "W -0.93 5.12 -0.01", "W 4.50 -1.04 0.00"]}}, "as_the_other_functionals_relaxed_it": {"rev-vdW-DF2": {"lattice_longer_by_percent": 0.3, "bond_from_its_H_to_W_ang": 1.92}, "vdW-DF2": {"lattice_longer_by_percent": 2.7, "bond_from_its_H_to_W_ang": 2.01}}, "orbital_levels_from_the_vacuum_eV": {"about": "An empty level within 1.2 eV of the vacuum is left out.", "r²SCAN+rVV10": {"free_adsorbate": {"highest_filled": -5.37}}}, "runs_below": "They are those on the slab with its adsorbate, and any that ran out of memory. The references' had like inputs, and are left out with their warnings. The first steps were stopped after six on purpose, which the DFT code can call a failure.", "run_times": ["relaxations with a learned potential, and not DFT (141 atoms): 37 s on one shared H100.", "search for poses with the learned potential PET-MAD-S 1.6.0 and D3 (141 atoms): 1,947 s on 16 vCPUs (AMD EPYC).", "run in the DFT code that needed more memory, 13 runs: 224 to 786 s each on 8 vCPUs (AMD EPYC, Intel Xeon).", "r²SCAN+rVV10 first steps from several poses in the DFT code, 4 runs (141 atoms): 927 to 4,410 s each on 16 vCPUs (AMD EPYC, Intel Xeon).", "r²SCAN+rVV10 relaxation, 7 runs (141 atoms): 675 to 1,487 s each on 16 vCPUs (AMD EPYC, Intel Xeon).", "r²SCAN+rVV10 single point, 4 runs (141 atoms): 290 to 584 s each on 32 vCPUs (AMD EPYC).", "rev-vdW-DF2 relaxation, 2 runs (141 atoms): 612 to 884 s each on 16 vCPUs (AMD EPYC).", "rev-vdW-DF2 single point, 2 runs (141 atoms): 81 to 130 s each on 32 vCPUs (AMD EPYC).", "vdW-DF2 relaxation, 2 runs (141 atoms): 1,020 to 1,109 s each on 16 vCPUs (AMD EPYC).", "vdW-DF2 single point, 2 runs (141 atoms): 137 to 151 s each on 32 vCPUs (AMD EPYC, Intel Xeon)."]}